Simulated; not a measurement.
{"formula": "Pd3CuSb8", "space_group": "R-3", "property": "orbital make-up of the electronic states", "method": {"name": "r²SCAN, with Löwdin's projections of the states", "program": "our DFT code", "known_error": "In our tests on 61 crystals, our DFT code and VASP agreed within 0.05 eV on a centre and 1 point on a share nine times in ten, but another choice of orbitals often changes a share by 10 to 60% of itself, and typically moves a centre by 0.1 eV, or by 0.3 for an early metal's d and 0.7 for a metal's p."}, "notes": ["Our DFT code projects the states on free atoms' orbitals, made orthogonal by Löwdin's method, and our own script averages over energy, so counts and shares are approximate.", "A shell's centre is the mean energy of the middle 80% of its filled states, over all its element's atoms, and its marks are the means around their 10% and 90% points. Its count includes its share of the bonds, so a formally empty shell has one too.", "Energies are from the Fermi level, and states are counted down to −12 eV, or −17 for Sb 5s and Sb 5p. A shell may have gaps between its marks, so its centre is a mean and needn't be a level. Weight in a distant band can pull a mark far out, and the centre too.", "Densities of states are of both spins, and are converged to about 5%, except beside narrow peaks and in dips. Those at the Fermi level are averaged over about 0.1 eV, so beside a steep edge they take in its tail.", "The rest of the states lies in shells that aren't named, such as most elements' outer s, or in no orbital, as between the atoms. Most metals' empty p shells aren't projected on, so their neighbours' counts and shares take in part of that weight.", "These states are calculated without spin–orbit coupling, which would split Sb 5p."], "structure": {"cell": {"a": 9.187, "c": 11.314}, "sites": [["Pd", "9d", 0.5, 0, 0.5], ["Cu", "3b", 0, 0, 0.5], ["Sb", "6c", 0, 0, 0.1254], ["Sb", "18f", 0.0025, 0.2502, 0.6239]], "relaxed_in": "r²SCAN", "starting_structure": "a calculated one, made by putting other elements into a structure from the Materials Project or the Crystallography Open Database and relaxing it with the learned potential PET-OMat"}, "values": {"filled_shells": {"Pd 4d": {"electrons_per_atom": 9.2, "centre_eV": -3.89, "lower_mark_eV": -5.4, "upper_mark_eV": -2.6}, "Cu 3d": {"electrons_per_atom": 9.7, "centre_eV": -3.73, "lower_mark_eV": -4.5, "upper_mark_eV": -3.0}, "Sb 5s": {"electrons_per_atom": 1.7, "centre_eV": -9.29, "lower_mark_eV": -11.4, "upper_mark_eV": -3.8}, "Sb 5p": {"electrons_per_atom": 3.3, "centre_eV": -3.15, "lower_mark_eV": -6.7, "upper_mark_eV": -0.7}}, "states_at_the_fermi_level_per_eV_per_atom": 0.34, "mean_states_per_eV_per_atom_in_ranges_from_the_fermi_level": {"−1.5 to 0 eV": 0.47, "−0.3 to 0 eV": 0.29, "0 to 0.3 eV": 0.44, "0 to 1.5 eV": 0.39}, "shares_at_the_fermi_level_percent": {"Sb 5p": 70, "Pd 4d": 11, "Sb 5s": 9, "Cu 3d": 4, "the rest": 6}, "states_at_the_fermi_level_per_eV_per_atom_of_its_element": {"Pd 4d": 0.16, "Cu 3d": 0.15, "Sb 5s": 0.047, "Sb 5p": 0.36}}, "ground_state": {"method": "r²SCAN", "program": "our DFT code", "energy_above_hull_meV_per_atom": 32, "magnetic_order": "none"}, "notes_on_the_results": {"notes": ["Within 1.5 eV of the Fermi level the density of states, per eV and atom and averaged over about 0.1 eV, is highest (0.71) at −0.85 eV. Within 1.5 eV of the Fermi level it is lowest (0.28) at −0.15 eV."]}, "run_times": {"this_property": ["Our DFT code, r²SCAN single point with density of states (12 atoms, 6×6×6 k-mesh, 10×10×10 k-mesh for the density of states): 34 s on 16 vCPUs (AMD EPYC)."]}}